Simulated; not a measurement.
{"formula": "BiVO4", "space_group": "I4_1/a", "property": "relaxed structure and ground state", "method": {"name": "PBE0", "program": "dft", "in_general": "The crystal is relaxed with density functional theory in a plane-wave PAW code, using PBE0, a hybrid functional with a quarter of exact exchange, with spin. DFT starts from a learned potential's guess (PET-MAD or PET-OMat) where that lies near the starting structure, and from the starting structure too where the guess goes far. A few collinear magnetic orders are tried wherever a moment survives, and the relaxation keeps the starting symmetry unless such an order lowers it. All this is at 0 K, for perfectly ordered crystals, without zero-point energy, spin–orbit coupling, a Hubbard U or long-range dispersion forces. Here r²SCAN relaxes each crystal first and searches its magnetic orders. PBE0 then relaxes it again on a coarser k-mesh, and its energy is corrected to the usual mesh by the change that r²SCAN shows between the two. In HSE06, where we tested it, that leaves an error of about 2 meV per atom in an insulator, and up to 20 in a metal. Where both functionals give a crystal no moments and a gap of over 0.15 eV, and r²SCAN shows that the coarser mesh displaces its structure, that is corrected in the same way.", "caveats": ["Spin–orbit coupling, which is left out, may narrow this gap. In our tests on 266 insulators with bismuth, pooled over methods from PBE and r²SCAN to hybrids and G₀W₀, it took 0.45 eV off the gap in the median, and up to 1.7."]}, "values": {"volume_Å3_per_atom": 12.65, "density_g_per_cm3": 7.09, "band_gap_eV": 4.13, "least_direct_gap_eV": 4.21, "magnetic_order": "none"}, "structure": {"origin_choice": 2, "cell": {"a": 5.108, "c": 11.635}, "sites": [["Bi", "4a", 0, 0.25, 0.125], ["V", "4b", 0, 0.25, 0.625], ["O", "16f", 0.1373, -0.0016, 0.2971]], "relaxed_in": "PBE0", "starting_structure": "a calculated one from the Materials Project", "before_relaxation": {"space_group": "I4_1/a", "origin_choice": 2, "cell": {"a": 5.122, "c": 11.592}, "sites": [["Bi", "4a", 0, 0.25, 0.125], ["V", "4b", 0, 0.25, 0.625], ["O", "16f", 0.141, 0, 0.2959]]}}, "measured": ["Measured at 295 K, in space group C2/c: a = 7.247 Å, b = 11.697 Å, c = 5.090 Å and β = 134.22° (Sleight et al., Materials Research Bulletin, 1979; COD 9013437). The relaxed volume is 1.8% smaller. The relaxed crystal is more symmetric than the measured one: its cell's shape differs by strains of up to 1.1%, and its atoms are displaced by up to 0.10 Å."], "notes_on_the_results": {"notes": ["Relaxed BiVO₄: space group I4_1/a, 12 atoms in the primitive cell, 12.65 Å³ per atom, 7.09 g/cm³", "Neighbours: Bi has 8 O (4 at 2.43 and 4 at 2.48 Å) [BiO₈ triangular dodecahedron]. V has 4 O at 1.71 Å [VO₄ tetrahedron, angles 106 to 116°]. O has 1 V at 1.71 Å and 2 Bi at 2.43 and 2.48 Å. The shortest Bi–V distance is 3.61 Å, Bi–Bi 3.87 Å and V–V 3.87 Å.", "Formation energy: −1.970 eV per atom, from rhombohedral Bi (space group R-3m), bcc V (space group Im-3m) and O₂ molecules.", "Magnetism: no moments.", "r²SCAN had relaxed the crystal to 12.70 Å³ per atom.", "Band gap (PBE0): 4.13 eV, indirect, from a point near k = (0.32, 0.35, 0) to a point near k = (0.09, 0.5, 0). The least direct gap is 4.21 eV, at a point near k = (0.11, 0.46, 0). Spin–orbit coupling, which is left out, may narrow this gap. In our tests on 266 insulators with bismuth, pooled over methods from PBE and r²SCAN to hybrids and G₀W₀, it took 0.45 eV off the gap in the median, and up to 1.7. On this structure r²SCAN's gap is 2.54 eV, and its least direct gap is 2.61 eV. Here k is in the reciprocal axes of the conventional cell."]}, "run_times": {"this_calculation": ["The learned potential PET-OMat, first guess at the structure, which DFT may not use (12 atoms): 10 s on 4 vCPUs (AMD EPYC).", "r²SCAN single point, 4 runs (12 atoms): from 8 s (32 k-points) to 13 s (256 k-points) on 4 vCPUs, summing to 43 s.", "r²SCAN relaxation (12 atoms, 75 k-points, 6 steps): 12 s on 4 vCPUs (AMD EPYC).", "PBE0 relaxation (12 atoms, 32 k-points, 5 steps): 26 s on 16 vCPUs (Intel Xeon).", "r²SCAN single point with band energies, 3 runs (12 atoms, 75 k-points): from 13 s (bands at 82 k-points) to 14 s (bands at 58 k-points) on 4 vCPUs, summing to 40 s.", "PBE0 single point with band energies (12 atoms, 75 k-points, bands at 5 k-points): 19 s on 16 vCPUs (AMD EPYC).", "Together these used 19 vCPU-minutes."]}}